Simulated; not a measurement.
{"formula": "Gd2O3", "space_group": "R-3c", "property": "effective masses", "method": {"name": "r²SCAN without spin–orbit coupling or phonons, as the bare bands' conductivity masses, averaged over each edge's carriers at 300 K", "program": "The DFT code and BoltzTraP2 26.3.1", "known_error": "We have no test on magnets or on bands as narrow as its holes', whose masses depend strongly on the functional, and whose real carriers often hop as small polarons."}, "notes": ["A carrier's mass is the harmonic mean over directions.", "The distance to the next band is the least at one k-point, among the states within 0.1 eV of the edge.", "Spin–orbit coupling on its heavy atoms can change the masses markedly.", "The moments are held in their order, which a real crystal may have lost at 300 K. Another order, even of nearly the same energy, can halve or double a heavy mass.", "Coordinates of k are in the reciprocal axes of the conventional cell.", "The remaining notes are on the crystal's structure and ground state.", "The gap in r²SCAN is typically 20 to 30% too narrow, by our tests.", "r²SCAN can choose the wrong magnetic order, or give one to a crystal that really has none."], "caution": "The crystal's structure or ground state is in some doubt; see the notes after the results.", "values": {"electron_mass_mₑ": 0.65, "electron_masses_by_direction_mₑ": {"in the ab plane": 0.76, "along c": 0.51}, "electron_density_of_states_mass_mₑ": 0.63, "effective_density_of_conduction_states_at_300_K_per_cm3": 1.2e+19, "conduction_bottom_at": "Γ", "distance_to_the_next_conduction_band_of_its_spin_eV": 0.46, "hole_mass_mₑ": 3.2, "hole_masses_by_direction_mₑ": {"in the ab plane": 3.2, "along c": 3.1}, "hole_density_of_states_mass_mₑ": 11, "effective_density_of_valence_states_at_300_K_per_cm3": 8.8e+20, "valence_top_at": "near k = (0, 0.5, 0.57)", "distance_to_the_next_valence_band_of_its_spin_eV": 0.0}, "structure": {"cell": {"a": 5.899, "c": 15.235}, "sites": [["Gd", "12c", 0, 0, 0.1406], ["O", "18e", 0.2907, 0, 0.25]], "relaxed_in": "r²SCAN", "starting_structure": "a calculated one from the Alexandria database"}, "ground_state": {"method": "r²SCAN", "program": "dft", "energy_above_hull_meV_per_atom": 49, "magnetic_order": "antiferromagnetic"}, "notes_on_the_results": {"notes": ["The remaining notes are on the crystal's structure and ground state.", "The crystal lies 49 meV per atom above another structure of this formula, a measured one (COD 4004084) in space group Ia-3."]}, "run_times": {"this_property": ["r²SCAN single point with band energies, 5 runs (10 atoms, 320 k-points, spin-polarised): from 14 s (bands at 44 k-points) to 57 s (bands at 320 k-points) on 16 vCPUs (AMD EPYC), summing to 3.0 min.", "r²SCAN single point with band energies, 2 runs (10 atoms, 320 k-points, spin-polarised): 27 s (bands at 1 k-point) and 31 s (bands at 14 k-points) on 4 vCPUs (AMD EPYC).", "BoltzTraP2, band interpolation and Boltzmann transport (10 atoms, 16 bands, 559 irreducible k-points): 31 s on 4 vCPUs (AMD EPYC).", "Together these used 54 vCPU-minutes."]}}